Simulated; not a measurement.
{"formula": "NbV5Ru4", "space_group": "P4/mmm", "property": "altermagnetism and spin splitting", "method": {"name": "r²SCAN", "program": "dft", "known_error": "Its classing of a given order agreed with a second analysis for all 137 antiferromagnets in our tests, so it is as sure as the calculated order and structure."}, "notes": ["The remaining notes are on the crystal's structure and ground state.", "r²SCAN can give a metal moments that are too large, or that the real one lacks, and can choose the wrong order."], "values": {"is_altermagnet": false, "largest_spin_moment_within_a_sphere_μB": 0.89}, "structure": {"cell": {"a": 3.016, "c": 15.226}, "sites": [["Nb", "1a", 0, 0, 0], ["V", "1d", 0.5, 0.5, 0.5], ["V", "2h", 0.5, 0.5, 0.1065], ["V", "2h", 0.5, 0.5, 0.3038], ["Ru", "2g", 0, 0, 0.2058], ["Ru", "2g", 0, 0, 0.4032]], "relaxed_in": "r²SCAN", "starting_structure": "a calculated one from the Alexandria database"}, "ground_state": {"method": "r²SCAN", "program": "dft", "energy_above_hull_meV_per_atom": 86, "magnetic_order": "antiferromagnetic"}, "notes_on_the_results": {"notes": ["In the calculated order, spins are parallel out to 9.05 Å, and opposed in all of the V3–V3 pairs at 9.25 Å and in none of the V1–V3 pairs at 9.53 Å. That leaves out the V atoms with smaller moments. An element's sites are numbered as they come in the structure. The real crystal's pattern can be another.", "It isn't an altermagnet, since a translation takes one spin's atoms to the other's, which makes the two spins' bands the same at every k-point. None of the orders that were searched is one."]}}